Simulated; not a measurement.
{"material": "amorphous Er₀.₆Si₀.₄O₁.₇ on GaN", "family": "amorphous insulators on GaN and silicon carbide", "design": {"channel": "GaN", "host": "Er", "guest": "Si", "share": 0.4, "nitrogen": 0}, "what": "one cell of amorphous Er₀.₆Si₀.₄O₁.₇", "formula": "Er24O68Si16", "method": "Quenched from the melt with the learned potential PET-MAD, which also gave the vibrations, and relaxed with its cell in r²SCAN (our DFT code). The gap with vibrations is from one snapshot, so its difference from the gap at rest is noisy. A gap is at Γ. It passes over one filled level for every 20 anions, and up to as many empty ones that are spread over fewer than ten atoms. The optical permittivity is from r²SCAN in VASP.", "check_against_measurements": {"summary": "Barriers for holes were compared with 18 photoemission values from three groups, mostly of simple oxides on GaN. A change of insulator within one group's values was 0.63 eV off, against 1.03 eV for predicting no change, but among the metal oxides alone it was hardly better than predicting no change. Barriers for electrons failed the same check (1.6 eV off, no better than no change), and oxynitrides, the interface's own dipole and the other properties are unchecked.", "properties": {"barrier for holes": {"bar": "missed, with an error in a change of 0.63 eV, where 0.5 was allowed and predicting no change gives 1.03", "least_change_taken_as_resolved": "0.65 eV"}}, "failed": {"barrier for electrons": "an error in a change of 1.63 eV, against a bar of 0.50 and 1.60 for predicting no change"}}, "known_limit": "Against 12 measured cases on GaN and SiC, ten of this method's conduction edges were within about 0.8 eV, as often high as low. MgO's was about 3 eV too low, and that of an oxide of Al and Ti 1.5 eV too high. So a change in the barrier for electrons between insulators was no better than predicting none. Where our DFT code holds a lanthanide's 4f shell in the core, it uses pslibrary's PAW files with an added f projector. That projector was set by agreement with VASP, so a repeat in VASP isn't wholly independent.", "caveats": ["The learned potential treated Er as Y. DFT has Er with its 4f shell in the core, so the edges leave out any 4f levels.", "By our own rule, a cell is partly crystallised if its cations' strongest Bragg peak is over half a perfect crystal's. Glassy ones have 0.15 to 0.4 of it, and some lie between.", "The hybrid's gaps of these glasses can miss those of real films by about 2 eV either way. Silica's is 9.9 eV against a measured 8.9 (Afanas'ev and Stesmans, 2000), and MgO's barriers on GaN are 2.3 eV for holes and 0.1 for electrons, against a measured 1.2 and 2.8 (Supardan and colleagues, 2019)."], "quench_ps": 13.8, "partly_crystallised": false, "density_g_cm3": 6.309, "optical_permittivity_zz": 3.13, "gap_ev": {"r2scan": 4.395, "hse06": 5.484, "dielectric_dependent_pbe0": 6.885, "dielectric_dependent_pbe0_with_vibrations": 6.269}, "cations": {"Er": {"anions_around": 6.75, "median_bond_angstrom": 2.289}, "Si": {"anions_around": 4.0, "median_bond_angstrom": 1.629}}, "largest_force_left_ev_angstrom": 0.05, "structure_from_learned_potential": {"lattice_angstrom": [[11.447, 0.0, 0.0], [0.0, 11.447, 0.0], [0.0, 0.0, 11.447]], "sites_fractional": [["Er", 0.7372, 0.5718, 0.9874], ["O", 0.6733, 0.6683, 0.1617], ["O", 0.0742, 0.1601, 0.7756], ["Er", 0.8307, 0.6541, 0.5284], ["Si", 0.2173, 0.1411, 0.1851], ["O", 0.6669, 0.3211, 0.2486], ["O", 0.1811, 0.9192, 0.8115], ["Si", 0.5919, 0.5885, 0.6949], ["O", 0.8046, 0.1481, 0.2164], ["O", 0.1241, 0.5622, 0.4993], ["O", 0.3491, 0.0312, 0.9432], ["O", 0.7677, 0.5037, 0.3961], ["O", 0.4326, 0.358, 0.0911], ["O", 0.8709, 0.2057, 0.9943], ["Si", 0.824, 0.9098, 0.5527], ["Er", 0.7465, 0.8271, 0.8088], ["Si", 0.3231, 0.7795, 0.4016], ["O", 0.3475, 0.585, 0.0875], ["Er", 0.7093, 0.2777, 0.0632], ["Er", 0.4211, 0.3041, 0.6236], ["O", 0.4932, 0.4971, 0.2469], ["Er", 0.3781, 0.2215, 0.9674], ["Er", 0.5418, 0.9755, 0.9496], ["Si", 0.6202, 0.3505, 0.8007], ["O", 0.8847, 0.4866, 0.6211], ["O", 0.2678, 0.6063, 0.8336], ["O", 0.2248, 0.2239, 0.592], ["Si", 0.4835, 0.0754, 0.5277], ["O", 0.6243, 0.7823, 0.9682], ["O", 0.4045, 0.1593, 0.4401], ["O", 0.7677, 0.876, 0.1478], ["O", 0.2839, 0.8072, 0.0049], ["Er", 0.7004, 0.1066, 0.7399], ["Er", 0.2338, 0.0604, 0.4755], ["O", 0.3601, 0.1425, 0.1961], ["Si", 0.6542, 0.7988, 0.1106], ["O", 0.5337, 0.9572, 0.4694], ["O", 0.086, 0.7077, 0.9377], ["O", 0.9658, 0.6548, 0.3654], ["Si", 0.7091, 0.1966, 0.3084], ["Er", 0.0369, 0.987, 0.7057], ["O", 0.1091, 0.5235, 0.2641], ["Er", 0.2668, 0.6031, 0.6374], ["Er", 0.477, 0.2976, 0.2962], ["Si", 0.4564, 0.4966, 0.1105], ["Si", 0.0727, 0.9247, 0.1458], ["O", 0.7446, 0.9977, 0.9099], ["Er", 0.146, 0.3687, 0.4763], ["O", 0.4038, 0.85, 0.8285], ["O", 0.8392, 0.0085, 0.6577], ["Si", 0.1626, 0.2519, 0.7205], ["Er", 0.6038, 0.6195, 0.3507], ["Er", 0.9514, 0.1282, 0.3782], ["O", 0.3786, 0.0218, 0.6122], ["Er", 0.7111, 0.3758, 0.5289], ["O", 0.2159, 0.7021, 0.3406], ["O", 0.0555, 0.0513, 0.5224], ["O", 0.641, 0.5867, 0.5633], ["O", 0.4704, 0.6607, 0.7096], ["O", 0.7745, 0.2195, 0.4311], ["O", 0.8223, 0.9752, 0.4259], ["O", 0.5879, 0.1268, 0.3057], ["O", 0.5535, 0.4513, 0.7211], ["O", 0.5131, 0.2585, 0.8124], ["O", 0.2994, 0.9152, 0.3644], ["O", 0.1617, 0.1613, 0.3173], ["O", 0.0699, 0.5687, 0.7481], ["O", 0.5691, 0.1508, 0.0156], ["O", 0.0766, 0.3617, 0.6645], ["O", 0.5714, 0.156, 0.6], ["Si", 0.1343, 0.5865, 0.8753], ["O", 0.5409, 0.882, 0.1392], ["O", 0.5931, 0.9499, 0.7583], ["Si", 0.9784, 0.4552, 0.7193], ["Si", 0.2896, 0.9068, 0.8983], ["O", 0.1721, 0.2293, 0.0831], ["O", 0.976, 0.9947, 0.2232], ["O", 0.0676, 0.7927, 0.1903], ["O", 0.0072, 0.913, 0.0134], ["O", 0.8586, 0.4381, 0.0962], ["O", 0.1873, 0.004, 0.1433], ["O", 0.7252, 0.8193, 0.6099], ["O", 0.6884, 0.6301, 0.7906], ["O", 0.2685, 0.2928, 0.804], ["O", 0.123, 0.5011, 0.986], ["O", 0.5332, 0.3627, 0.4709], ["Er", 0.9059, 0.4628, 0.2819], ["Er", 0.8787, 0.8287, 0.3055], ["O", 0.5429, 0.5485, 0.0097], ["O", 0.9431, 0.8463, 0.8041], ["O", 0.9356, 0.4144, 0.8437], ["O", 0.313, 0.7642, 0.5431], ["Er", 0.4236, 0.6834, 0.9263], ["O", 0.9367, 0.8222, 0.5437], ["Er", 0.849, 0.0329, 0.0622], ["Er", 0.0078, 0.3329, 0.9962], ["Si", 0.9752, 0.7958, 0.9301], ["Er", 0.1802, 0.652, 0.1198], ["O", 0.7403, 0.7424, 0.3852], ["O", 0.4503, 0.7441, 0.3557], ["O", 0.7206, 0.2987, 0.7155], ["O", 0.8595, 0.7241, 0.9656], ["Er", 0.4785, 0.8538, 0.6414], ["O", 0.9887, 0.3249, 0.3816], ["O", 0.6796, 0.3962, 0.9179], ["Si", 0.1032, 0.6181, 0.3718], ["Er", 0.4692, 0.9797, 0.2834], ["O", 0.3118, 0.4439, 0.5625]]}, "structure_after_r2scan": {"lattice_angstrom": [[11.437, -0.171, -0.317], [-0.171, 11.519, 0.103], [-0.317, 0.103, 11.103]], "sites_fractional": [["Er", 0.7266, 0.5764, 0.9946], ["O", 0.6638, 0.6711, 0.163], ["O", 0.071, 0.1498, 0.7536], ["Er", 0.8244, 0.6535, 0.5355], ["Si", 0.2174, 0.1495, 0.1846], ["O", 0.6706, 0.3134, 0.2525], ["O", 0.1808, 0.9181, 0.8104], ["Si", 0.5907, 0.5907, 0.6951], ["O", 0.7992, 0.14, 0.2236], ["O", 0.1308, 0.5544, 0.4994], ["O", 0.3575, 0.0308, 0.9464], ["O", 0.7607, 0.5072, 0.4001], ["O", 0.4212, 0.3576, 0.0886], ["O", 0.878, 0.2108, 0.0106], ["Si", 0.8153, 0.9094, 0.5492], ["Er", 0.7421, 0.8288, 0.8117], ["Si", 0.325, 0.7792, 0.3967], ["O", 0.347, 0.588, 0.0918], ["Er", 0.7211, 0.2795, 0.068], ["Er", 0.4243, 0.2995, 0.6129], ["O", 0.4999, 0.4907, 0.2476], ["Er", 0.3861, 0.2205, 0.9597], ["Er", 0.5473, 0.9804, 0.9446], ["Si", 0.6186, 0.3506, 0.8013], ["O", 0.8787, 0.4765, 0.618], ["O", 0.262, 0.6147, 0.832], ["O", 0.2249, 0.2232, 0.5841], ["Si", 0.4836, 0.0733, 0.5301], ["O", 0.6205, 0.787, 0.9657], ["O", 0.4041, 0.1628, 0.4433], ["O", 0.7771, 0.8738, 0.1509], ["O", 0.2893, 0.8081, 0.0115], ["Er", 0.7143, 0.1062, 0.7402], ["Er", 0.2346, 0.0601, 0.4724], ["O", 0.3609, 0.1468, 0.1943], ["Si", 0.6563, 0.8036, 0.1131], ["O", 0.5267, 0.9559, 0.471], ["O", 0.0841, 0.7146, 0.9367], ["O", 0.9659, 0.6545, 0.3721], ["Si", 0.7074, 0.1874, 0.3156], ["Er", 0.0354, 0.9772, 0.6974], ["O", 0.0964, 0.5244, 0.2599], ["Er", 0.2768, 0.5932, 0.6353], ["Er", 0.481, 0.2933, 0.2917], ["Si", 0.4513, 0.4946, 0.108], ["Si", 0.0734, 0.928, 0.1507], ["O", 0.7501, 0.9991, 0.9109], ["Er", 0.153, 0.3653, 0.4625], ["O", 0.4041, 0.8539, 0.8301], ["O", 0.8392, 0.0105, 0.6525], ["Si", 0.1614, 0.2477, 0.7132], ["Er", 0.6001, 0.6238, 0.3514], ["Er", 0.9488, 0.1283, 0.3797], ["O", 0.3785, 0.017, 0.6127], ["Er", 0.7154, 0.3694, 0.5285], ["O", 0.2182, 0.695, 0.3354], ["O", 0.059, 0.0382, 0.5124], ["O", 0.6318, 0.6003, 0.5592], ["O", 0.471, 0.6594, 0.718], ["O", 0.7775, 0.2131, 0.4434], ["O", 0.8156, 0.9751, 0.4182], ["O", 0.5821, 0.1223, 0.3102], ["O", 0.5576, 0.4518, 0.7133], ["O", 0.5047, 0.2642, 0.8072], ["O", 0.296, 0.9142, 0.3629], ["O", 0.1683, 0.1737, 0.3196], ["O", 0.0582, 0.5676, 0.746], ["O", 0.579, 0.155, 0.0099], ["O", 0.0835, 0.3626, 0.6519], ["O", 0.5764, 0.1523, 0.605], ["Si", 0.1293, 0.5948, 0.8739], ["O", 0.5504, 0.8919, 0.1383], ["O", 0.5965, 0.9533, 0.7554], ["Si", 0.9832, 0.4435, 0.7134], ["Si", 0.2928, 0.9079, 0.9008], ["O", 0.164, 0.2375, 0.0831], ["O", 0.982, 0.9957, 0.2312], ["O", 0.0703, 0.7955, 0.1938], ["O", 0.0027, 0.9177, 0.014], ["O", 0.852, 0.4447, 0.1006], ["O", 0.186, 0.0121, 0.1448], ["O", 0.7205, 0.8188, 0.611], ["O", 0.6932, 0.6319, 0.7936], ["O", 0.266, 0.286, 0.8075], ["O", 0.1205, 0.5123, 0.9913], ["O", 0.5373, 0.3579, 0.4698], ["Er", 0.8974, 0.4671, 0.2894], ["Er", 0.8885, 0.8298, 0.3168], ["O", 0.5336, 0.547, 0.0027], ["O", 0.9342, 0.8445, 0.8013], ["O", 0.9558, 0.3839, 0.8378], ["O", 0.3203, 0.7548, 0.5413], ["Er", 0.4205, 0.688, 0.9307], ["O", 0.929, 0.8246, 0.5423], ["Er", 0.8527, 0.0362, 0.0691], ["Er", 0.0117, 0.345, 0.0147], ["Si", 0.9707, 0.797, 0.9337], ["Er", 0.1844, 0.6596, 0.1218], ["O", 0.745, 0.7414, 0.3839], ["O", 0.4488, 0.7518, 0.344], ["O", 0.7189, 0.2973, 0.7234], ["O", 0.8573, 0.723, 0.9728], ["Er", 0.4743, 0.8532, 0.645], ["O", 0.9842, 0.3232, 0.376], ["O", 0.6775, 0.4001, 0.9239], ["Si", 0.1014, 0.6158, 0.3709], ["Er", 0.4637, 0.976, 0.2778], ["O", 0.3203, 0.4411, 0.5551]]}, "run_times": ["r²SCAN and HSE06 on the channel's crystal in our DFT code (4 atoms): 11 s on 16 vCPUs (Intel Xeon).", "melt, quench and vibrations of the glass with PET-MAD, 6 runs (108 atoms): 852 to 1,133 s each on 4 vCPUs (Intel Xeon).", "r²SCAN relaxation of the glass in our DFT code, 6 runs (108 atoms): 168 to 344 s each on 16 vCPUs (AMD EPYC).", "levels of the glass in our DFT code, once with HSE06 and twice with dielectric-dependent PBE0, 6 runs (108 atoms): 267 to 700 s each on 16 vCPUs (AMD EPYC, Intel Xeon).", "melt and quench of the insulator on the channel with PET-MAD, 10 runs (285 atoms): 665 to 1,857 s each on 16 vCPUs (AMD EPYC, Intel Xeon).", "r²SCAN relaxation of the stack in our DFT code, 10 runs (375 atoms): 741 to 1,275 s each on 16 vCPUs (Intel Xeon)."]}